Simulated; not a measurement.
{"formula": "Rb2SnAs2", "space_group": "Ibam", "property": "Mössbauer parameters", "of": {"nucleus": "119Sn"}, "method": {"name": "r²SCAN+rVV10", "program": "dft", "known_error": "In our tests its isomer shifts missed 27 measured ones by 0.12 mm/s on average, and its splittings were typically a quarter off, and too large for tin(II)."}, "notes": ["The parameters are for atoms at rest. Velocities are for the γ ray of 23.87 keV. The splitting has the sign of eQVzz, for the excited level's tabulated quadrupole moment Q of −132 mb (Stone, IAEA, INDC(NDS)-0833, 2021).", "The isomer shift is against CaSnO₃ or SnO₂, from the density at the nucleus by a straight line that is fitted to the measured shifts of 27 sites. How well it ranks similar crystals hasn't been tested.", "Spin–orbit coupling is left out, which can move the gradients at and beside Sn. In our tests it moved some heavy elements' by next to nothing, and Bi's in Bi₂Se₃ by over half.", "The remaining notes are on the crystal's structure and ground state.", "The gap in r²SCAN+rVV10 is typically 20 to 30% too narrow, by our tests."], "structure": {"cell": {"a": 7.422, "b": 14.014, "c": 6.904}, "sites": [["Rb", "8j", 0.1599, 0.3548, 0], ["Sn", "4a", 0, 0, 0.25], ["As", "8j", 0.1826, 0.104, 0]], "relaxed_in": "r²SCAN+rVV10", "starting_structure": "a measured one from the Crystallography Open Database"}, "values": {"sites": {"Sn": {"isomer_shift_mm_per_s": 1.72, "quadrupole_splitting_mm_per_s": 0.04, "Vzz_1e21_V_per_m2": -0.51, "asymmetry": 0.56, "Vzz_axis": "along c"}}}, "ground_state": {"method": "r²SCAN+rVV10", "program": "dft", "energy_above_hull_meV_per_atom": 0, "magnetic_order": "none"}, "notes_on_the_results": {"notes": ["By Löwdin's projections, Sn's valence shell holds 1.29 s and 2.34 p electrons, of which the p orbital along the axis of Vzz holds 0.72 electrons, and the two across it 0.81 each on average. These counts move charge from anions to cations, so they compare only between sites with like neighbours, and to about 0.03 electron. In our tests an imbalance of under 0.2 electron followed the gradient poorly. In a few test crystals an s electron was worth about +3.6 mm/s of shift, and a p electron −0.4."]}, "run_times": {"this_property": ["r²SCAN+rVV10 single point with electric field gradients (10 atoms, 135 k-points): 24 s on 4 vCPUs (AMD EPYC).", "r²SCAN+rVV10 single point (10 atoms, 135 k-points): 32 s on 4 vCPUs (AMD EPYC).", "Together these used 3.7 vCPU-minutes."]}}